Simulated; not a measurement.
{"formula": "MgNbRuAl", "space_group": "F-43m", "property": "spin–orbit splittings at the band edges", "method": {"name": "r²SCAN with spin–orbit coupling", "program": "dft", "known_error": "In our tests on 11 semiconductors with no atom heavier than tellurium, r²SCAN's split-off energies were typically 5% under the measured ones (in Carrier and Wei, arXiv:cond-mat/0403409), while its gaps are usually too narrow, and its spin splittings have had only one test against measurement (Sakano et al., arXiv:1205.3005)."}, "notes": ["The bands, and so the gap, were made self-consistent with spin–orbit coupling, with no atom moved.", "The remaining notes are on the crystal's structure and ground state.", "In an intermetallic compound, boride, carbide or silicide of a transition metal, the gap in r²SCAN can be too wide as well as too narrow."], "values": {"r²SCAN_gap_without_the_coupling_eV": 0.51, "r²SCAN_gap_with_the_coupling_eV": 0.5, "valence_top_at": "W", "conduction_bottom_at": "X", "valence_spin_splitting_meV": 18, "conduction_spin_splitting_meV": 0, "conduction_spin_splitting_coefficient_α_eV_Å": 0.06}, "structure": {"cell": {"a": 6.279}, "sites": [["Mg", "4a", 0, 0, 0], ["Nb", "4c", 0.25, 0.25, 0.25], ["Ru", "4b", 0.5, 0.5, 0.5], ["Al", "4d", 0.75, 0.75, 0.75]], "relaxed_in": "r²SCAN", "starting_structure": "a calculated one from the Open Quantum Materials Database"}, "ground_state": {"method": "r²SCAN", "program": "dft", "energy_above_hull_meV_per_atom": 103, "magnetic_order": "none"}, "notes_on_the_results": {"notes": ["Without the coupling, neither edge is a threefold level that lies clear of the other bands, so no split-off energy is given.", "Spins at the valence edge: the band's two branches lie 18 meV apart. The edge is a valley away from the k-points at which time reversal makes them meet, so it has no linear coefficient.", "Spins at the conduction edge: the band's two branches lie within 1 meV of each other. Near X they part by 2αk, with a linear coefficient α of 0.06 eV Å across [1 0 0] and next to nothing along it. The spins turn the opposite way to k as k goes round the point, in Dresselhaus's pattern. Their component along any one axis makes up at most 50% of their squared length, with each direction of k weighted by its splitting squared. The points that are equivalent to it, or nearly, have other axes, and over them all the share is 33%. Rashba's pattern makes up 0% of the spins' squared length, with the same weights."]}, "run_times": {"this_property": ["r²SCAN+SOC single point with band energies (4 atoms, 6×6×6 k-mesh, with a search for the band edges over many further k-points): 10 s on 4 vCPUs (AMD EPYC)."]}}